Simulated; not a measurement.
{"formula": "BaAl2O4", "space_group": "P6_322", "property": "point defect", "of": {"defect": "O vacancy", "site": ["O", "2c", "1/3", "2/3", 0.25]}, "method": {"name": "HSE06 supercell at one k-point, with the atoms held where r²SCAN left them after a search in PBEsol, and corrected for its size", "program": "VASP 6.6.1, with our DFT code for the band gap and the permittivities, and pydefect 0.10.1 for the correction", "known_error": "Seven anion vacancies' levels were 0.5 eV from measured ones on average."}, "notes": ["The remaining notes are on the crystal's structure and ground state.", "The gap in r²SCAN is typically 20 to 30% too narrow, by our tests."], "caution": "Some of these results are doubtful; see the notes after them.", "structure": {"cell": {"a": 5.204, "c": 8.895}, "sites": [["Ba", "2b", 0, 0, 0.25], ["Al", "4f", "1/3", "2/3", 0.0541], ["O", "2c", "1/3", "2/3", 0.25], ["O", "6g", 0.6464, 0, 0]], "relaxed_in": "r²SCAN", "starting_structure": "a calculated one from the Materials Project"}, "values": {"host_band_gap_eV": 5.61, "stable_charges": [2, 1, 0], "further_charges_may_be_stable": true, "transition_levels": [{"charges": "+2/+1", "above_valence_band_eV": 2.79, "below_conduction_band_eV": 2.82}, {"charges": "+1/0", "above_valence_band_eV": 3.18, "below_conduction_band_eV": 2.42}]}, "ground_state": {"method": "r²SCAN", "program": "our DFT code", "energy_above_hull_meV_per_atom": 0, "magnetic_order": "none"}, "notes_on_the_results": {"notes": ["The perfect crystal gains by a distortion that a defect or a carrier set off in another calculation, so it is probably unstable at 0 K, and these numbers are for the undistorted form.", "Charges from +2 to 0 were calculated, in a supercell of 56 atoms whose images lie 10.3 Å apart. There, at one mean-value k-point, away from Γ, VASP relaxed nine defect structures with PBEsol, and then, with r²SCAN, the best at each charge that the defect held. A relaxation stops, often at its first step in the second functional, once it is predicted to gain under 4 meV more in the first or 8 meV in the second, and that gain is counted. One that runs out of steps may have up to 50 meV left. The size correction (after Kumagai and Oba) uses a static permittivity of 11.9 to 13.0 by axis. Of three sites it is on the one that is lowest at a charge of +2, by 0.10 and 0.18 eV in PBEsol. Its other charges were started only there, and on another site its levels may differ. Of the five sites that O has, only three were calculated.", "VASP then ran HSE06 on three of the defect's structures and on the perfect cell, with the atoms held. Those are the states that were stable in r²SCAN or might become so, and the hybrid hasn't tested any other charge. The valence-band top is the perfect cell's highest level, moved by r²SCAN's step from its k-point to the true top, and the gap of 5.6 eV is HSE06's by our DFT code.", "As the Fermi level rises through the gap, the defect's charge goes from +2 to +1, then 0. (+2/+1) lies 2.79 eV above the valence-band top and 2.82 eV below the conduction-band bottom. (+1/0) lies 3.18 eV above the valence-band top and 2.42 eV below the conduction-band bottom. No negative state was found to be stable in the gap.", "Counting from the valence-band top, the study from r²SCAN's energies, in the same gap, has (+2/+1) at 2.72 eV; (+1/0) at 3.25 eV.", "At a charge of +2, its 2 nearest Al (at first 1.74 Å away) move about 0.25 Å outwards. At a charge of +1, with one unpaired electron and 87% of the atoms' spin on two Al and six O, its 2 nearest Al (at first 1.74 Å away) move about 0.1 Å inwards. At a charge of 0, its 2 nearest Al (at first 1.74 Å away) move about 0.3 Å inwards.", "No run was made at a negative charge, since the search stops where PBEsol shows no level of the defect's own for more electrons, so such a state isn't ruled out.", "HSE06 often makes so wide a gap too narrow, by a few tenths of an eV or, in the widest, by over 2 eV, so levels may lie further from one edge or both than is given, and one just inside the true gap may be missed.", "Another form of this crystal is 4 meV per atom lower, so this one may be unstable to a distortion that this supercell can't hold.", "The remaining notes are on the crystal's structure and ground state.", "The crystal's relaxation began in space group C2 with 14 atoms in the primitive cell, and ended within 0.03 Å of the higher symmetry of space group P6_322."]}, "run_times": {"this_property": ["Our DFT code, r²SCAN single point, 2 runs (14 atoms): 10 s (50 k-points) and 25 s (180 k-points) on 4 vCPUs (AMD EPYC).", "Our DFT code, HSE06 single point with band energies (14 atoms, 24 k-points, bands at 4 k-points): 44 s on 16 vCPUs (AMD EPYC).", "Our DFT code, r²SCAN single point with band energies (14 atoms, 108 k-points, bands at 4 k-points): 19 s on 4 vCPUs (AMD EPYC).", "Our DFT code, r²SCAN DFPT Γ-point phonons, permittivity and Born charges with their ground state (14 atoms, 50 k-points, further k-points of its own for the field's response): 41 s on 16 vCPUs (AMD EPYC).", "pydefect, finite-size charge corrections, 10 runs: 2 to 3 s each on 4 vCPUs, summing to 23 s.", "Its runs, timed or not, include those on the perfect crystal, and the semilocal search for the defect's structures."]}}